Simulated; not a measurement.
{"formula": "Na2Pb3Te4", "space_group": "C2/m", "property": "refractive index and optical absorption", "method": {"name": "r²SCAN with spin–orbit coupling, by independent particles, with the shift that would give HSE06's gap without the coupling, and without excitons, local fields or phonons", "program": "dft", "known_error": "In our tests it missed 15 measured gaps of compounds of Tl, Pb or Bi by 0.4 eV on average, mostly too low, and eight refractive indices were 4% too high."}, "notes": ["Each transition is smeared by 0.1 eV, which limits how well an onset is placed.", "The remaining notes are on the crystal's structure and ground state.", "Without spin–orbit coupling, the gap in r²SCAN+rVV10 of a compound of Pb, Bi or Po can be far wider than the real one, as it is in PbTe and Bi₂Te₃.", "With spin–orbit coupling a gap in r²SCAN+rVV10 is usually too narrow, so it needn't be nearer the real one than the gap without."], "structure": {"cell": {"a": 15.314, "b": 4.662, "c": 11.935, "beta": 127.78}, "sites": [["Na", "4i", 0.361, 0, 0.6325], ["Pb", "2a", 0, 0, 0], ["Pb", "4i", 0.1881, 0, 0.7998], ["Te", "4i", 0.2418, 0, 0.3123], ["Te", "4i", 0.4048, 0, 0.0924]], "relaxed_in": "r²SCAN+rVV10", "starting_structure": "a calculated one from the Alexandria database"}, "values": {"refractive_index_at_long_wavelengths": 3.4, "electronic_permittivity": 11.5, "refractive_index_at_589_nm": 4.35, "refractive_index_at_589_nm_by_polarisation": {"at 60° from c": 3.55, "along b": 4.48, "at 22° from a": 4.98}, "birefringence_at_long_wavelengths": 0.859, "birefringence_at_589_nm": 1.423, "abbe_number": null, "onset_of_direct_absorption_at_1_per_μm_eV": 1.27, "onset_above_band_gap_eV": 0.03, "onset_of_direct_absorption_at_10_per_μm_eV": 1.63, "direct_absorption_at_589_nm_per_μm": 31, "efficiency_of_an_ideal_solar_cell_0.5_μm_thick_by_direct_absorption_percent": 31.3}, "ground_state": {"method": "r²SCAN+rVV10", "program": "dft", "energy_above_hull_meV_per_atom": 81, "magnetic_order": "none"}, "notes_on_the_results": {"notes": ["Every transition is moved up by 0.28 eV, which without the coupling would make the least direct gap 1.88 eV, as in HSE06. The coupling narrows r²SCAN's least direct gap by 0.60 eV, to 1.00 eV, which the shift makes 1.27 eV. It narrows r²SCAN's band gap by 0.50 eV, and the same change turns the 1.74 eV in HSE06 into 1.24 eV.", "Some polarisation reaches 1 per μm at 1.27 eV, and at 1.63 eV all of them do, a spread of 0.36 eV. The first polarisation lies along b and the last nearly perpendicular to the ab plane, 90° apart.", "Up to 8 eV, the mean ε₂, smoothed by 0.1 eV, has a peak of 16 at 2.6 eV.", "Light of 589 nm lies above the direct gap, so the index there is the real part of a complex one, which we haven't tested and which can change fast with the wavelength. The mean index doesn't rise from 656 nm to 486, where it is 4.37 and 3.74, so it has no Abbe number.", "Sunlight (AM1.5G) offers 38.1 mA/cm² above the band gap of 1.24 eV, of which a film 500 nm thick on a mirror, with no reflection at its front, absorbs 36.1. With only the radiative loss of a perfect absorber with that gap, a film's efficiency would be 31.3%.", "Without the coupling, by the same functional and shift, absorption would reach 1 per μm at 1.95 eV, which is 0.21 eV above its band gap of 1.74 eV; the spread between polarisations would be 0.32 eV; at 589 nm the absorption would be 3.7 per μm and the index 4.19; a film's efficiency would be 21.2%.", "HSE06's own gap with the coupling is 1.11 eV, where this spectrum takes 1.24."]}, "run_times": {"this_property": ["r²SCAN single point, 2 runs (9 atoms): 10 s (30 k-points) and 22 s (120 k-points) on 4 vCPUs (Intel Xeon).", "r²SCAN single point with band energies (9 atoms, 30 k-points, bands at 82 k-points): 5 s on 16 vCPUs (AMD EPYC).", "r²SCAN single point with band energies, 2 runs (9 atoms, 30 k-points): 18 s (bands at 22 k-points) and 18 s (bands at 17 k-points) on 4 vCPUs (Intel Xeon).", "HSE06 single point with band energies (9 atoms, 60 k-points, bands at 6 k-points): 29 s on 16 vCPUs (Intel Xeon).", "r²SCAN+SOC single point with band energies (9 atoms, 30 k-points, with a search for the band edges over many further k-points): 7 s on 16 vCPUs (AMD EPYC).", "r²SCAN+SOC single point with independent-particle optics (9 atoms, 108 k-points, 864-point k-mesh for the optics, 240 bands): 10 min on 16 vCPUs (Intel Xeon).", "r²SCAN single point with independent-particle optics (9 atoms, 108 k-points, 864-point k-mesh for the optics, 120 bands): 56 s on 16 vCPUs (Intel Xeon).", "r²SCAN single point with independent-particle optics (9 atoms, 48 k-points, 12-point k-mesh for the optics, 120 bands, k·p interpolation between the k-points): 1.9 min on 4 vCPUs (Intel Xeon).", "Together these used 3.3 vCPU-hours."]}}